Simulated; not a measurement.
{"formula": "LiIn", "space_group": "Fd-3m", "property": "sound speeds, the Debye temperature, and rough estimates of the thermal conductivity", "method": {"name": "Christoffel's equation for sound, starting from the crystal as relaxed in vdW-DF2", "program": "VASP 6.6.1", "in_general": "The elastic constants, from strained cells in the ground state's own method, give the speeds and the Debye temperature. Cahill's model gives the conductivity of a glass, and Slack's formula a rough one for the crystal, with no scattering calculated and the anharmonicity guessed from Poisson's ratio. In our test on 51 measured crystals, with r²SCAN's elastic constants, Slack's was typically off by a factor of 2.6, either way. The ground state's own program gives the stresses. Our own scripts fit the elastic constants to them, and apply the published formulas."}, "values": {"longitudinal_sound_speed_of_a_polycrystal_in_km/s": null, "shear_sound_speed_of_a_polycrystal_in_km/s": null, "Debye_mean_of_the_sound_speeds_in_km/s": null, "highest_sound_speed_in_any_direction_in_km/s": null, "lowest_sound_speed_in_any_direction_in_km/s": null, "acoustic_impedance_of_a_polycrystal_in_MRayl": null, "Debye_temperature_from_the_elastic_constants_in_K": null, "least_lattice_thermal_conductivity_at_300_K_by_Cahill's_model_in_W/(m_K)": null, "lattice_thermal_conductivity_at_300_K_by_Slack's_formula_in_W/(m_K)": null}, "structure": {"origin_choice": 2, "cell": {"a": 7.136}, "sites": [["Li", "8a", 0.125, 0.125, 0.125], ["In", "8b", 0.375, 0.375, 0.375]], "relaxed_in": "vdW-DF2", "starting_structure": "a measured one from the Crystallography Open Database"}, "notes_on_the_results": {"notes": ["Sound, from the elastic constants by VASP's vdW-DF2: there are no speeds to give.", "Elastic constants in GPa (atoms relaxed under strains of about 2%): C₁₁ = 16.4, C₁₂ = 26.5, C₄₄ = 7.9.", "The crystal is mechanically unstable, and has no moduli: a strain in the proportions ε₁ = ε₂ = −0.5, ε₃ = 1 lowers its energy."]}, "run_times": {"this_calculation": ["The learned potential PET-OMat, finite-difference Hessian to precondition DFT's relaxation, 2 runs (4 atoms): 9 s each on 4 vCPUs (AMD EPYC).", "VASP, vdW-DF2 relaxation in a fixed cell for the elastic constants, 2 runs (4 atoms, 15×15×15 k-mesh, 3 steps): 5.5 to 6.3 min each on 16 vCPUs.", "Together these used 3.2 vCPU-hours."]}}